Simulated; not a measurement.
{"formula": "TlHgCl3", "space_group": "Pnma", "property": "an insulator's quasiparticle gap, as photoemission measures it", "method": {"name": "G₀W₀, starting from the crystal as relaxed in r²SCAN+rVV10", "program": "dft", "settings": {"start": "r²SCAN"}, "as_run": ["G₀W₀ from r²SCAN, by the DFT code, on the structure that r²SCAN+rVV10 relaxed in the DFT code, with the screening's full dependence on frequency and without spin–orbit coupling or phonons."], "by_quantity": ["band gap, least direct gap: G₀W₀ from r²SCAN"], "in_general": "One step of many-body perturbation theory corrects a starting functional's band edges for screened exchange and correlation. Excitons, phonons and spin–orbit coupling, which usually lower absorption edges, are left out. Started from r²SCAN it averaged 0.1 eV above 24 simple solids' measured gaps, and started from HSE06 0.3, scattering by 0.2. From r²SCAN, shallow filled d levels left gaps too narrow, by 1.4 eV in CuCl and 0.5 in ZnO, probably partly because our basis is incomplete. The DFT code calculates the quasiparticle levels. Our own scripts extrapolate them in plane waves and k-points, interpolate the corrections onto the crystal's denser bands, and for heavy atoms may estimate spin–orbit coupling from its effect in r²SCAN."}, "notes": ["G₀W₀ from r²SCAN, by the DFT code, on the structure that r²SCAN+rVV10 relaxed in the DFT code, with the screening's full dependence on frequency and without spin–orbit coupling or phonons."], "caution": "Some of these results are doubtful; see the notes after them.", "values": {"band_gap_by_G₀W₀_from_r²SCAN_in_eV": 4.34, "least_direct_gap_by_G₀W₀_from_r²SCAN_in_eV": 4.34, "excess_of_the_least_direct_gap_over_the_band_gap_by_G₀W₀_from_r²SCAN_in_eV": 0}, "structure": {"cell": {"a": 8.911, "b": 4.275, "c": 14.072}, "sites": [["Tl", "4c", 0.0601, 0.25, 0.1704], ["Hg", "4c", 0.3268, 0.25, 0.95], ["Cl", "4c", 0.2201, 0.25, 0.7909], ["Cl", "4c", 0.3441, 0.25, 0.5134], ["Cl", "4c", 0.4594, 0.25, 0.1044]], "relaxed_in": "r²SCAN+rVV10", "starting_structure": "a calculated one from the Materials Project"}, "notes_on_the_results": {"notes": ["Band gap by G₀W₀: 4.34 eV, direct, at the zone-boundary point k = (0, 0, 0.5). Other k-points, in another valley or along a flat band, lie so near an edge in energy that whether the gap is direct is too close to tell. Taken at face value, the valence band is about as high at a point near k = (0.25, 0, 0) as at the zone-boundary point k = (0, 0, 0.5). Here k is in the reciprocal axes of the conventional cell.", "In r²SCAN without rVV10, G₀W₀'s two edge states lie 2.79 eV apart. With bare exact exchange in place of r²SCAN's exchange and correlation they would lie 9.6 eV apart, so screening takes back 5.3 eV. The quasiparticles' weights Z are 0.78 at the top and 0.80 at the bottom.", "Convergence: 12 k-points, with the screening and the empty bands cut off at 100 eV, give an unconverged 4.28 eV. Extrapolating the mesh, from 6 and 12 points, changes that by −0.02 eV. Extrapolating the basis, by runs with harder PAW files and cutoffs of up to 260 eV on a coarser mesh, and by a remainder that is fitted to higher cutoffs in small cells, changes it by +0.07 eV. An edge lies between the mesh's points, where the correction is interpolated. The numerical error is about ±0.07 eV, mostly from the basis."], "on_the_method": {"caveats": ["An edge lies between the mesh's points, where the correction is interpolated. The numerical error is about ±0.07 eV, mostly from the basis."], "uncertainty_of_the_calculation": {"band gap": "0.07 eV"}}}, "run_times": {"this_calculation": ["G₀W₀@r²SCAN quasiparticle energies with their ground state, 3 runs (20 atoms): from 22 s (6 k-points, 1,325 bands, 100 eV screening cutoff) to 61 s (2 k-points, 2,704 bands, 165 eV screening cutoff) on 16 vCPUs (AMD EPYC), summing to 2.1 min.", "G₀W₀@r²SCAN quasiparticle energies with their ground state, 2 runs (20 atoms, 2 k-points): 26 s (1,325 bands, 100 eV screening cutoff) and 42 s (1,434 bands, 105 eV screening cutoff) on 4 vCPUs (AMD EPYC).", "G₀W₀@r²SCAN quasiparticle energies with their ground state (20 atoms, 2 k-points, 5,227 bands, 260 eV screening cutoff): 90 s on 60 vCPUs (AMD EPYC).", "r²SCAN+rVV10 single point with band energies, 2 runs (20 atoms, 16 k-points): 8 s (bands at 2 k-points) and 9 s (bands at 5 k-points) on 4 vCPUs (AMD EPYC).", "r²SCAN single point, 2 runs (20 atoms): 16 s (16 k-points) and 35 s (72 k-points) on 4 vCPUs (AMD EPYC).", "r²SCAN single point with band energies (20 atoms, 16 k-points, bands at 60 k-points): 21 s on 16 vCPUs (AMD EPYC).", "r²SCAN single point with band energies, 3 runs (20 atoms, 16 k-points): from 8 s (bands at 2 k-points) to 25 s (bands at 17 k-points) on 4 vCPUs (AMD EPYC), summing to 53 s.", "r²SCAN+SOC single point with band energies (20 atoms, 16 k-points, with a search for the band edges over many further k-points): 36 s on 16 vCPUs (AMD EPYC).", "Together these used 2.5 vCPU-hours."]}}